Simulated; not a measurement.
{"formula": "Zr4NbGa3", "space_group": "I4/mcm", "property": "orbital make-up of the electronic states", "method": {"name": "r²SCAN, with Löwdin's projections of the states", "program": "our DFT code", "known_error": "In our tests on 61 crystals, our DFT code and VASP agreed within 0.05 eV on a centre and 1 point on a share nine times in ten, but another choice of orbitals often changes a share by 10 to 60% of itself, and typically moves a centre by 0.1 eV, or by 0.3 for an early metal's d and 0.7 for a metal's p."}, "notes": ["Our DFT code projects the states on free atoms' orbitals, made orthogonal by Löwdin's method, and our own script averages over energy, so counts and shares are approximate.", "A shell's centre is the mean energy of the middle 80% of its filled states, over all its element's atoms, and its marks are the means around their 10% and 90% points. Its count includes its share of the bonds, so a formally empty shell has one too.", "Energies are from the Fermi level, and states are counted down to −17 eV. A shell may have gaps between its marks, so its centre is a mean and needn't be a level. Weight in a distant band can pull a mark far out, and the centre too.", "Densities of states are of both spins, and are converged to about 5%, except beside narrow peaks and in dips. Those at the Fermi level are averaged over about 0.1 eV, so beside a steep edge they take in its tail.", "The rest of the states lies in shells that aren't named, such as most elements' outer s, or in no orbital, as between the atoms. Most metals' empty p shells aren't projected on, so their neighbours' counts and shares take in part of that weight."], "caution": "The crystal's structure or ground state is in some doubt; see the notes after the results.", "structure": {"cell": {"a": 10.781, "c": 5.317}, "sites": [["Zr", "16k", 0.0811, 0.2212, 0], ["Nb", "4b", 0, 0.5, 0.25], ["Ga", "4a", 0, 0, 0.25], ["Ga", "8h", 0.1581, 0.6581, 0]], "relaxed_in": "r²SCAN", "starting_structure": "a calculated one from the Materials Project"}, "values": {"filled_shells": {"Zr 4d": {"electrons_per_atom": 3.0, "centre_eV": -1.51, "lower_mark_eV": -4.7, "upper_mark_eV": -0.3}, "Nb 4d": {"electrons_per_atom": 4.3, "centre_eV": -1.76, "lower_mark_eV": -4.2, "upper_mark_eV": -0.4}, "Ga 4s": {"electrons_per_atom": 1.1, "centre_eV": -6.58, "lower_mark_eV": -8.0, "upper_mark_eV": -3.5}, "Ga 4p": {"electrons_per_atom": 2.4, "centre_eV": -2.13, "lower_mark_eV": -4.6, "upper_mark_eV": -0.8}}, "states_at_the_fermi_level_per_eV_per_atom": 0.64, "mean_states_per_eV_per_atom_in_ranges_from_the_fermi_level": {"−1.5 to 0 eV": 0.97, "−0.3 to 0 eV": 0.81, "0 to 0.3 eV": 0.62, "0 to 1.5 eV": 0.63}, "shares_at_the_fermi_level_percent": {"Zr 4d": 65, "Ga 4p": 14, "Nb 4d": 13, "Ga 4s": 1, "the rest": 7}, "states_at_the_fermi_level_per_eV_per_atom_of_its_element": {"Zr 4d": 0.84, "Nb 4d": 0.68, "Ga 4s": 0.015, "Ga 4p": 0.24}}, "ground_state": {"method": "r²SCAN", "program": "our DFT code", "energy_above_hull_meV_per_atom": 1, "magnetic_order": "antiferromagnetic", "kind_of_order_is_decided_in_this_method": false}, "notes_on_the_results": {"notes": ["Within 1.5 eV of the Fermi level the density of states, per eV and atom and averaged over about 0.1 eV, is highest (1.31) at the lower end of that range. Within 1.5 eV of the Fermi level it is lowest (0.50) at +1.35 eV.", "The remaining notes are on the crystal's structure and ground state.", "The magnetic order is undecided, since the lowest states are too close to rank with confidence. DFT often gives a metal weak moments that the real one lacks, so this one's may not be real."]}, "run_times": {"this_property": ["Our DFT code, r²SCAN single point with density of states (32 atoms, 112 k-points, 468-point k-mesh for the density of states, spin-polarised): 2.6 min on 16 vCPUs (AMD EPYC)."]}}